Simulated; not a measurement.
{"formula": "HfB2", "space_group": "P6/mmm", "property": "pair of antisites", "of": {"defect": "B and Hf on each other's sites", "charge": 0}, "method": {"name": "r²SCAN supercell, relaxed in a fixed cell", "program": "dft", "known_error": "It wasn't checked against measurement; in seven tests a larger cell changed it by up to 0.34 eV, and may change it by more where the two atoms aren't neighbours or leave their sites."}, "notes": ["Two nearby atoms of unlike elements, from among B and Hf, were exchanged in a supercell of 81 atoms that repeats every 9.4 Å, and all atoms were relaxed in the fixed cell.", "The values leave out spin–orbit coupling."], "caution": "Some of these results are doubtful; see the notes after them.", "structure": {"cell": {"a": 3.136, "c": 3.479}, "sites": [["Hf", "1a", 0, 0, 0], ["B", "2d", "1/3", "2/3", 0.5]], "relaxed_in": "r²SCAN", "starting_structure": "a measured one from the Crystallography Open Database"}, "values": {"energy_to_exchange_two_nearby_atoms_eV": 14.59}, "ground_state": {"method": "r²SCAN", "program": "dft", "energy_above_hull_meV_per_atom": 0, "magnetic_order": "none"}, "notes_on_the_results": {"notes": ["The cheapest pair that stays exchanged is B–Hf (4.02 Å), whose exchange takes 14.59 eV.", "The mean distance to the atoms that were nearest to each site goes from 1.81 to 2.36 Å with Hf on B's site and from 2.51 to 2.50 Å with B on Hf's site. The distances that shorten by 0.4 Å or more, to under 3.6 Å, are 1 B–Hf from 3.14 to 2.32 Å, 1 Hf–Hf from 4.02 to 3.19 Å, 2 B–Hf from 3.14 to 2.44 Å, 1 B–B from 2.51 to 1.68 Å, 2 B–B from 2.51 to 1.96 Å, 1 B–B from 2.51 to 2.09 Å and 15 more, which may include new bonds. Besides, 2 B and 1 Hf move by 0.9 to 1.5 Å.", "The defect shifts the Fermi level of so small a cell, so the energy can lie 0.5 eV above a lone defect's.", "A learned potential (PET-OMat) gave DFT its first guess. It also pushed the atoms around this pair to look for other minima, and the lowest that it reached in that way led DFT to the form that counts. Also relaxed: B–Hf (4.02 Å) from its first guess, 0.06 eV higher. B–Hf (2.51 Å) doesn't count, since on relaxing one of the two atoms goes back to its own site."]}, "run_times": {"this_property": ["The learned potential PET-OMat, relaxations of a supercell with an antisite pair, 2 runs (81 atoms, 1 defect position): 31 to 42 s each on 16 vCPUs (AMD EPYC).", "r²SCAN relaxation in a fixed cell, 4 runs (81 atoms, 3×3×3 k-mesh): from 5.9 min (4 steps) to 16 min (15 steps) on 16 vCPUs, summing to 44 min.", "r²SCAN single point, 2 runs (3 atoms): 2 s (9×9×9 k-mesh) and 5 s (18×18×18 k-mesh) on 4 vCPUs (Intel Xeon).", "r²SCAN single point (81 atoms, 6×6×6 k-mesh): 11 min on 32 vCPUs (AMD EPYC).", "r²SCAN single point (81 atoms, 6×6×6 k-mesh): 24 min on 16 vCPUs (Intel Xeon).", "Together these used 25 vCPU-hours.", "Its runs, timed or not, include those on the perfect crystal."]}}